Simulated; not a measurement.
{"formula": "YB6", "space_group": "Pm-3m", "property": "relaxed structure and ground state", "method": {"name": "B3LYP", "program": "dft", "in_general": "The crystal is relaxed with density functional theory in a plane-wave PAW code, using B3LYP, a hybrid functional that was fitted to molecules, with a fifth of exact exchange, with spin. DFT starts from a learned potential's guess (PET-MAD or PET-OMat) where that lies near the starting structure, and from the starting structure too where the guess goes far. A few collinear magnetic orders are tried wherever a moment survives, and the relaxation keeps the starting symmetry unless such an order lowers it. All this is at 0 K, for perfectly ordered crystals, without zero-point energy, spin–orbit coupling, a Hubbard U or long-range dispersion forces. Here r²SCAN relaxes each crystal first and searches its magnetic orders. B3LYP then relaxes it again on a coarser k-mesh, and its energy is corrected to the usual mesh by the change that r²SCAN shows between the two. In HSE06, where we tested it, that leaves an error of about 2 meV per atom in an insulator, and up to 20 in a metal. Where both functionals give a crystal no moments and a gap of over 0.15 eV, and r²SCAN shows that the coarser mesh displaces its structure, that is corrected in the same way."}, "notes": ["B3LYP began from r²SCAN's result, and ran on a coarser k-mesh. Its energy is corrected to the usual mesh by the change that r²SCAN shows between the two, which in a metal leaves it uncertain by 5 to 20 meV per atom."], "structure": {"cell": {"a": 4.098}, "sites": [["Y", "1a", 0, 0, 0], ["B", "6f", 0.1995, 0.5, 0.5]], "relaxed_in": "B3LYP", "starting_structure": "a calculated one from the Materials Project", "before_relaxation": {"space_group": "Pm-3m", "cell": {"a": 4.09}, "sites": [["Y", "1a", 0, 0, 0], ["B", "6f", 0.1989, 0.5, 0.5]]}}, "values": {"volume_Å3_per_atom": 9.83, "density_g_per_cm3": 3.71, "formation_energy_eV_per_atom": -0.45, "band_gap_eV": 0.0, "magnetic_order": "none"}, "notes_on_the_results": {"notes": ["Relaxed YB₆: space group Pm-3m, 7 atoms in the primitive cell, 9.83 Å³ per atom, 3.71 g/cm³", "Neighbours: Y has 24 B at 3.01 Å. B has 5 B (1 at 1.64 and 4 at 1.74 Å) and 4 Y at 3.01 Å.", "Formation energy: −0.450 eV per atom, from hcp Y (space group P6_3/mmc, antiferromagnetic in the lowest state that our search found in B3LYP, unlike the real metal) and α-rhombohedral B (space group R-3m).", "Magnetism: no moments.", "r²SCAN had relaxed the crystal to 9.77 Å³ per atom.", "Band gap (B3LYP): none, so it is a metal."]}, "run_times": {"this_calculation": ["r²SCAN single point, 6 runs (7 atoms): from 3 s (500 k-points, light settings) to 4 s (1,372 k-points) on 4 vCPUs (AMD EPYC), summing to 22 s.", "r²SCAN relaxation (7 atoms, 9×9×9 k-mesh, 6 steps): 5 s on 4 vCPUs (AMD EPYC).", "B3LYP relaxation (7 atoms, 256 k-points, 4 steps): 38 s on 16 vCPUs (AMD EPYC).", "Together these used 12 vCPU-minutes."]}}